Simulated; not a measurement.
{"formula": "MnFe2Pt", "space_group": "I4/mmm", "property": "orbital make-up of the electronic states", "method": {"name": "r²SCAN, with Löwdin's projections of the states", "program": "our DFT code", "known_error": "In our tests on 61 crystals, our DFT code and VASP agreed within 0.05 eV on a centre and 1 point on a share nine times in ten, but another choice of orbitals often changes a share by 10 to 60% of itself, and typically moves a centre by 0.1 eV, or by 0.3 for an early metal's d and 0.7 for a metal's p."}, "notes": ["Our DFT code projects the states on free atoms' orbitals, made orthogonal by Löwdin's method, and our own script averages over energy, so counts and shares are approximate.", "A shell's centre is the mean energy of the middle 80% of its filled states, over all its element's atoms, and its marks are the means around their 10% and 90% points. Its count includes its share of the bonds, so a formally empty shell has one too.", "Energies are from the Fermi level, and states are counted down to −12 eV. A shell may have gaps between its marks, so its centre is a mean and needn't be a level. Weight in a distant band can pull a mark far out, and the centre too.", "Densities of states are of both spins, and are converged to about 5%, except beside narrow peaks and in dips. Those at the Fermi level are averaged over about 0.1 eV, so beside a steep edge they take in its tail.", "The rest of the states lies in shells that aren't named, such as most elements' outer s, or in no orbital, as between the atoms. Most metals' empty p shells aren't projected on, so their neighbours' counts and shares take in part of that weight.", "These states are calculated without spin–orbit coupling, which would split Pt 5d.", "The remaining notes are on the crystal's structure and ground state.", "r²SCAN puts the magnetic metals Cr, Fe and Co too low in energy beside many of their compounds, so one that has been made can seem unstable, most of all where that element is among its competing phases.", "r²SCAN can give a metal moments that are too large, or that the real one lacks, and can choose the wrong order."], "structure": {"cell": {"a": 3.669, "c": 7.917}, "sites": [["Mn", "2a", 0, 0, 0], ["Fe", "4d", 0, 0.5, 0.25], ["Pt", "2b", 0, 0, 0.5]], "relaxed_in": "r²SCAN", "starting_structure": "a calculated one from the Alexandria database"}, "values": {"filled_shells": {"Mn 3d": {"electrons_per_atom": 5.5, "centre_eV": -3.64, "lower_mark_eV": -5.6, "upper_mark_eV": -1.5}, "Fe 3d": {"electrons_per_atom": 6.6, "centre_eV": -3.13, "lower_mark_eV": -5.3, "upper_mark_eV": -0.9}, "Pt 5d": {"electrons_per_atom": 9.0, "centre_eV": -4.32, "lower_mark_eV": -6.0, "upper_mark_eV": -2.0}}, "states_at_the_fermi_level_per_eV_per_atom": 0.62, "mean_states_per_eV_per_atom_in_ranges_from_the_fermi_level": {"−1.5 to 0 eV": 0.74, "−0.3 to 0 eV": 0.57, "0 to 0.3 eV": 0.73, "0 to 1.5 eV": 1.21}, "shares_at_the_fermi_level_percent": {"Fe 3d": 58, "Mn 3d": 16, "Pt 5d": 10, "the rest": 16}, "states_at_the_fermi_level_per_eV_per_atom_of_its_element": {"Mn 3d": 0.4, "Fe 3d": 0.71, "Pt 5d": 0.26}}, "ground_state": {"method": "r²SCAN", "program": "our DFT code", "energy_above_hull_meV_per_atom": 157, "magnetic_order": "ferrimagnetic"}, "notes_on_the_results": {"notes": ["Within 1.5 eV of the Fermi level the density of states, per eV and atom and averaged over about 0.1 eV, is highest (2.69) at +1.40 eV. Within 1.5 eV of the Fermi level it is lowest (0.50) at −0.35 eV."]}, "run_times": {"this_property": ["Our DFT code, r²SCAN single point with density of states (4 atoms, 11×11×11 k-mesh, 20×20×20 k-mesh for the density of states, spin-polarised): 12 s on 16 vCPUs (AMD EPYC)."]}}